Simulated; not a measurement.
{"material": "amorphous SiO₂/largely crystalline HfO₂ with an oxide layer of 50% Gd and 50% P", "family": "dipole layers between amorphous silica and largely crystalline hafnia", "design": {"dopant": "P", "codopant": "Gd", "share": 50}, "added_cations_1e14_per_cm2": {"Gd": 3.63, "P": 3.63}, "method": "Learned potentials made this structure. NEP89 quenched the two films, and PET-MAD relaxed them, and then, with every mass set to 25 u, melted the middle of the stack at 5000 K, held it at 3200 K for 4.5 ps, cooled it to 1400 K in 9 ps and then to 100 K, and relaxed it. r²SCAN in VASP at 420 eV (PAW, Γ point, dipole correction) then relaxed it for up to 12 steps, towards 0.12 eV/Å. Atoms tagged 0 stayed where the potentials put them, and those tagged 2 moved as one body. A threshold shift is the vacuum step of a blank, which is the same stack with a layer of HfO₂, less this stack's. The learned potential is poor for open 4f shells, so it melted Y in place of Gd, and only the DFT relaxation tells the two apart. There Gd is trivalent, with its 4f electrons held in the core, so their levels are left out of the gap. In trials with P alone, no chain of bonds joined the silica to the hafnia in 3 of 16 cells. The shift of such a cell is that of two separate faces with the oxide between them, and not of a bonded gate stack. Our DFT code has no PAW file of Eu, Gd or Yb with 4f in the core, so VASP calculated these cells. The undoped ones are our DFT code's.", "check_against_measurements": "This method missed its check: for six elements, differences between mean shifts were 0.32 V off, where 0.25 was allowed and predicting no change gives 0.44. That supports a large change's direction, and not its size. The other quantities are unchecked. Measured with Gd alone, in other stacks: about −0.35 V from a cap of unknown dose, though +0.11 V without the gate's silicon overlayer (Caraveo-Frescas et al., Applied Physics Letters, 2012). No measured shift was compared for P.", "limits": "There is no silicon channel, gate metal or fixed charge, and the layer was put at the interface by hand. The potentials have no explicit long-range electrostatics. PET-MAD's energies favour large dipoles more than r²SCAN's do, so it probably exaggerates differences between layers. The slab's free faces can set its gap. The melt's height is fixed by an assumed volume for each oxide, which the added thickness mostly repeats.", "note": "This is one small glass. Its step scatters from glass to glass by 0.6 to 1.2 V, depending on the layer, so only the mean of many is a prediction. A state's shares are of its weight inside VASP's PAW spheres, and another division would give other shares.", "zero_of_the_shifts": "The blank only adds HfO₂ to HfO₂, which should shift nothing, yet its vacuum step lies 0.26 ± 0.05 V from that of the stack with no layer, for an unknown cause. So the zero of these shifts is unsure by about that much, and those from the blank were mostly more negative than the measured ones.", "threshold_shift_of_all_cells_V": {"mean": -0.364, "standard_error": 0.089, "cells": 127, "mean_from_the_stack_with_no_layer": -0.092}, "r2SCAN": {"vacuum_step_hafnia_less_silica_eV": -1.752, "slab_gap_eV": 3.185, "highest_filled_state_shares": {"Si": 0.01, "O": 0.98, "Hf": 0.0, "P": 0.0, "Gd": 0.01}, "lowest_empty_state_shares": {"Si": 0.0, "O": 0.16, "Hf": 0.84, "P": 0.0, "Gd": 0.0}, "threshold_shift_V": -0.031, "largest_force_left_eV_per_angstrom": 0.176, "dopants": {"Gd": {"effective_coordination_number": 5.09, "oxygen_bond_angstrom": 2.277, "share_of_its_oxygens_on_Si": 0.27, "share_of_its_oxygens_on_Hf": 0.55}, "P": {"effective_coordination_number": 3.93, "oxygen_bond_angstrom": 1.533, "share_of_its_oxygens_on_Si": 0.2, "share_of_its_oxygens_on_Hf": 0.47}}, "Si_O_Si_bridges": 43, "oxygens_on_one_Si": 10, "O_O_bonds": 0}, "structure_from_the_learned_potentials": {"cell_angstrom": [10.5, 10.5, 30.0], "elements": "Si Si Si O O Si O Si O O O O O Si O Si O Si O O O Si O O Si O O O O O Si Si Si O Si Si O Si O O O O Si O Si O O O O O Si Si O O O Si Si O O O Si O O Si O O O O O O O O O O Hf O Hf Hf Hf O O Hf O O O O O O Hf Hf O Hf Hf O O Hf Hf O O Hf Hf Hf O O O Hf O Hf O Hf Hf O O O O O Hf O O Hf O O O O O O O O O O Hf O O O O O Hf O O Hf O O O Hf P O O O O O O O O O Gd P P O O Gd Gd Gd O O O O O P", "tags": "011111111000010101011101111100100011001111100111110000000001000010010111211122221121122112212122121221212111221211121122111121211211222121222221111111111111111111111111", "positions_angstrom": [[6.223, 4.49, 6.613], [6.29, 4.275, 9.719], [8.482, 2.366, 10.608], [4.05, 3.213, 12.225], [0.63, 7.875, 13.866], [1.022, 5.663, 10.976], [0.956, 4.92, 9.512], [7.265, 9.012, 11.968], [10.422, 5.146, 12.05], [4.187, 0.811, 5.963], [7.568, 8.087, 6.065], [6.368, 3.982, 8.141], [7.666, 4.291, 5.866], [4.91, 7.353, 12.365], [9.73, 7.758, 7.546], [4.065, 1.581, 12.033], [4.166, 2.169, 8.157], [5.441, 1.067, 14.649], [9.373, 4.705, 7.8], [8.962, 1.525, 11.892], [0.134, 0.274, 13.665], [9.663, 0.112, 12.442], [4.89, 8.663, 6.418], [10.204, 8.044, 16.238], [3.589, 7.518, 15.025], [7.726, 7.725, 11.032], [6.139, 8.292, 12.913], [6.802, 10.068, 10.814], [3.679, 10.112, 8.256], [10.27, 10.38, 7.273], [7.403, 0.027, 9.364], [9.988, 9.17, 8.287], [6.169, 7.696, 6.874], [6.127, 0.39, 8.438], [6.54, 7.234, 9.979], [4.024, 4.684, 11.605], [9.416, 6.224, 5.516], [9.2, 7.764, 6.011], [9.614, 3.366, 10.1], [2.572, 5.392, 11.485], [8.87, 6.866, 14.35], [10.414, 9.788, 11.215], [1.075, 8.778, 10.543], [8.571, 9.499, 8.964], [10.389, 3.931, 8.812], [5.099, 7.51, 10.73], [8.189, 1.419, 9.37], [7.035, 5.695, 9.97], [0.634, 7.212, 10.711], [2.787, 9.573, 19.211], [9.216, 4.729, 6.17], [3.746, 9.859, 6.636], [6.428, 7.874, 8.497], [5.076, 3.48, 6.008], [2.205, 9.547, 6.096], [0.645, 10.102, 5.94], [0.906, 2.618, 6.271], [0.977, 9.071, 8.907], [0.717, 1.18, 5.468], [4.756, 4.498, 10.154], [3.995, 2.358, 6.537], [5.842, 6.102, 6.575], [2.51, 2.918, 6.145], [4.596, 0.791, 8.919], [4.466, 1.125, 10.496], [0.59, 2.769, 7.891], [10.373, 3.712, 5.594], [2.416, 9.007, 11.326], [10.183, 8.895, 5.245], [6.072, 10.269, 15.297], [5.261, 1.025, 13.049], [4.986, 5.712, 12.518], [9.782, 4.68, 22.933], [8.25, 8.368, 19.977], [1.451, 2.662, 18.105], [0.364, 5.812, 15.3], [1.032, 0.545, 23.226], [6.281, 8.453, 24.323], [2.777, 3.207, 24.325], [6.281, 9.927, 22.934], [5.542, 3.614, 19.776], [8.582, 1.021, 17.574], [6.281, 1.955, 22.74], [2.646, 6.754, 19.939], [8.06, 9.604, 17.024], [4.529, 1.91, 24.698], [1.031, 1.915, 24.698], [7.402, 7.121, 17.281], [6.239, 7.31, 20.521], [9.781, 3.209, 24.325], [2.782, 9.93, 22.939], [9.612, 9.722, 20.523], [6.278, 3.205, 24.325], [7.581, 5.938, 20.864], [1.031, 7.163, 24.699], [9.784, 8.458, 24.327], [8.97, 7.98, 18.052], [2.782, 1.957, 22.74], [3.708, 7.798, 13.388], [4.531, 0.543, 23.225], [4.529, 5.792, 23.218], [6.222, 8.757, 16.737], [6.284, 7.203, 22.736], [5.543, 6.157, 18.872], [8.027, 1.91, 24.696], [4.131, 5.039, 19.631], [4.708, 5.957, 21.229], [2.536, 8.475, 20.92], [8.032, 7.16, 24.692], [1.03, 5.796, 23.222], [6.625, 2.097, 20.501], [1.027, 4.357, 24.752], [0.991, 9.795, 21.255], [9.91, 10.231, 18.603], [6.956, 1.23, 18.729], [4.53, 4.351, 24.746], [10.091, 3.319, 21.059], [0.56, 5.091, 20.979], [9.787, 1.959, 22.742], [2.782, 8.456, 24.325], [8.349, 3.328, 20.194], [4.529, 8.75, 20.953], [2.88, 5.993, 15.153], [4.967, 0.935, 20.885], [8.029, 4.353, 24.748], [0.845, 2.301, 20.016], [9.784, 9.93, 22.938], [10.077, 2.378, 17.687], [8.236, 0.604, 21.118], [6.28, 4.677, 22.933], [0.892, 5.983, 19.215], [5.919, 8.779, 18.764], [4.532, 7.158, 24.692], [2.78, 7.207, 22.738], [9.792, 7.209, 22.739], [9.509, 5.923, 18.445], [8.03, 5.792, 23.221], [4.994, 7.501, 15.758], [2.778, 4.679, 22.936], [8.031, 0.542, 23.225], [4.533, 9.6, 24.75], [8.03, 9.602, 24.751], [1.033, 9.605, 24.755], [4.683, 10.141, 19.432], [1.713, 5.529, 16.067], [1.751, 6.481, 17.276], [2.264, 4.362, 18.935], [4.388, 10.359, 17.324], [8.038, 3.884, 14.257], [1.713, 4.069, 16.396], [1.979, 0.728, 16.925], [8.389, 9.658, 12.876], [0.42, 7.998, 19.201], [3.622, 2.203, 17.794], [1.982, 9.705, 13.347], [3.514, 1.031, 16.828], [7.506, 3.068, 15.434], [7.368, 3.861, 16.731], [2.626, 8.704, 15.547], [1.521, 9.039, 17.461], [8.52, 5.395, 12.767], [7.49, 4.985, 18.641], [6.075, 2.537, 15.032], [3.894, 1.276, 15.351], [8.298, 1.777, 15.703], [7.121, 3.308, 10.787], [2.708, 1.016, 12.557], [10.236, 7.262, 14.88]]}, "structure_after_r2SCAN": {"cell_angstrom": [10.5, 10.5, 30.0], "elements": "Si Si Si O O Si O Si O O O O O Si O Si O Si O O O Si O O Si O O O O O Si Si Si O Si Si O Si O O O O Si O Si O O O O O Si Si O O O Si Si O O O Si O O Si O O O O O O O O O O Hf O Hf Hf Hf O O Hf O O O O O O Hf Hf O Hf Hf O O Hf Hf O O Hf Hf Hf O O O Hf O Hf O Hf Hf O O O O O Hf O O Hf O O O O O O O O O O Hf O O O O O Hf O O Hf O O O Hf P O O O O O O O O O Gd P P O O Gd Gd Gd O O O O O P", "tags": "011111111000010101011101111100100011001111100111110000000001000010010111211122221121122112212122121221212111221211121122111121211211222121222221111111111111111111111111", "positions_angstrom": [[6.223, 4.49, 6.613], [6.301, 4.295, 9.71], [8.48, 2.387, 10.597], [4.244, 3.289, 12.22], [0.672, 8.095, 13.624], [1.077, 5.697, 10.935], [0.969, 4.934, 9.483], [7.342, 9.046, 11.963], [10.425, 5.24, 11.972], [4.187, 0.811, 5.963], [7.568, 8.087, 6.065], [6.368, 3.982, 8.141], [7.666, 4.291, 5.866], [4.969, 7.432, 12.321], [9.73, 7.758, 7.546], [4.023, 1.695, 11.921], [4.166, 2.169, 8.157], [5.412, 1.088, 14.45], [9.373, 4.705, 7.8], [8.969, 1.549, 11.873], [0.166, 0.412, 13.681], [9.715, 0.183, 12.452], [4.89, 8.663, 6.418], [10.233, 8.276, 15.967], [3.593, 7.655, 14.869], [7.794, 7.742, 11.023], [6.232, 8.297, 12.903], [6.844, 10.083, 10.813], [3.679, 10.112, 8.256], [10.27, 10.38, 7.273], [7.414, 0.048, 9.351], [9.988, 9.17, 8.287], [6.169, 7.696, 6.874], [6.127, 0.39, 8.438], [6.595, 7.255, 9.967], [4.08, 4.75, 11.599], [9.416, 6.224, 5.516], [9.2, 7.764, 6.011], [9.601, 3.401, 10.103], [2.602, 5.375, 11.479], [8.869, 7.12, 14.081], [10.51, 9.838, 11.26], [1.166, 8.846, 10.53], [8.571, 9.499, 8.964], [10.389, 3.931, 8.812], [5.163, 7.574, 10.701], [8.206, 1.438, 9.354], [7.086, 5.704, 10.01], [0.81, 7.266, 10.696], [2.968, 9.848, 18.939], [9.216, 4.729, 6.17], [3.746, 9.859, 6.636], [6.428, 7.874, 8.497], [5.076, 3.48, 6.008], [2.205, 9.547, 6.096], [0.645, 10.102, 5.94], [0.906, 2.618, 6.271], [0.977, 9.071, 8.907], [0.717, 1.18, 5.468], [4.776, 4.593, 10.128], [3.995, 2.358, 6.537], [5.842, 6.102, 6.575], [2.51, 2.918, 6.145], [4.596, 0.791, 8.919], [4.5, 1.185, 10.454], [0.59, 2.769, 7.891], [10.373, 3.712, 5.594], [2.537, 9.182, 11.221], [10.183, 8.895, 5.245], [6.04, 10.297, 15.11], [5.122, 0.913, 12.887], [5.017, 5.798, 12.505], [9.902, 4.93, 22.572], [8.296, 8.582, 19.662], [1.441, 2.942, 17.758], [0.319, 6.046, 15.024], [1.153, 0.795, 22.865], [6.402, 8.704, 23.962], [2.898, 3.457, 23.965], [6.402, 10.177, 22.573], [5.629, 3.796, 19.454], [8.582, 1.155, 17.293], [6.402, 2.205, 22.38], [2.786, 7.056, 19.581], [8.115, 9.735, 16.786], [4.65, 2.16, 24.338], [1.152, 2.165, 24.338], [7.586, 7.197, 16.963], [6.354, 7.483, 20.183], [9.902, 3.459, 23.965], [2.903, 10.18, 22.579], [9.726, 9.896, 20.228], [6.399, 3.456, 23.964], [7.721, 6.149, 20.591], [1.152, 7.413, 24.338], [9.905, 8.708, 23.966], [9.086, 8.145, 17.79], [2.902, 2.208, 22.379], [3.746, 7.95, 13.254], [4.652, 0.793, 22.864], [4.65, 6.042, 22.858], [6.37, 8.746, 16.43], [6.405, 7.454, 22.376], [5.682, 6.315, 18.546], [8.148, 2.161, 24.336], [4.245, 5.229, 19.274], [4.813, 6.145, 20.87], [2.716, 8.758, 20.605], [8.153, 7.41, 24.331], [1.151, 6.047, 22.862], [6.704, 2.31, 20.203], [1.148, 4.607, 24.391], [1.12, 10.06, 20.912], [9.971, 10.419, 18.303], [6.937, 1.303, 18.488], [4.65, 4.602, 24.386], [10.17, 3.586, 20.745], [0.722, 5.334, 20.706], [9.908, 2.21, 22.381], [2.903, 8.706, 23.964], [8.431, 3.5, 19.88], [4.712, 8.956, 20.635], [2.831, 6.156, 14.904], [5.054, 1.14, 20.605], [8.15, 4.603, 24.387], [0.909, 2.607, 19.687], [9.904, 10.18, 22.578], [10.069, 2.514, 17.4], [8.351, 0.806, 20.787], [6.401, 4.927, 22.572], [1.041, 6.24, 18.97], [5.97, 8.886, 18.373], [4.653, 7.408, 24.331], [2.901, 7.457, 22.378], [9.913, 7.459, 22.379], [9.661, 6.106, 18.197], [8.151, 6.042, 22.86], [4.985, 7.539, 15.619], [2.899, 4.93, 22.576], [8.152, 0.792, 22.865], [4.654, 9.85, 24.389], [8.15, 9.852, 24.39], [1.154, 9.856, 24.395], [4.902, 10.358, 19.115], [1.64, 5.754, 15.803], [1.722, 6.71, 16.996], [2.331, 4.631, 18.622], [4.462, 10.843, 17.162], [7.999, 3.984, 14.006], [1.574, 4.298, 16.126], [2.024, 1.048, 16.755], [8.453, 9.707, 12.871], [0.467, 8.242, 18.994], [3.613, 2.717, 17.324], [2.076, 9.965, 13.232], [3.545, 1.401, 16.584], [7.519, 3.105, 15.143], [7.388, 3.84, 16.472], [2.704, 8.892, 15.401], [1.562, 9.346, 17.267], [8.474, 5.564, 12.531], [7.622, 5.122, 18.29], [6.103, 2.546, 14.745], [3.858, 1.406, 15.071], [8.332, 1.825, 15.39], [7.107, 3.309, 10.765], [2.552, 1.333, 12.301], [10.236, 7.505, 14.606]]}, "run_times": ["melt and quench of 2 cells with the learned potential PET-MAD, 64 runs (168 atoms): 2,026 to 5,715 s each on 4 vCPUs (AMD EPYC, Intel Xeon).", "r²SCAN relaxation in VASP, 127 runs (168 atoms): 1,042 to 12,945 s each on 16 vCPUs (AMD EPYC, Intel Xeon).", "HSE06 single point in VASP, 4 runs (168 atoms): 2,112 to 3,821 s each on 16 vCPUs (AMD EPYC)."]}